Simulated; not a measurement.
{"formula": "SbSF", "space_group": "Pnma", "property": "band gap", "method": {"name": "HSE06, without phonons or spin–orbit coupling, but for the values that name the coupling", "program": "dft", "known_error": "In our tests on 150 semiconductors to which it gave 1 to 4 eV, HSE06 missed the measured gap by 0.3 eV on average, and was up to about 1 eV too narrow in ionic ones."}, "notes": ["HSE06's band edges were sought on its k-mesh, at points where the ground state's bands lie at or near their edges, and where its own levels pointed to a narrower gap. So a place that symmetry doesn't fix is usually taken from those bands, and is only rough.", "The change that spin–orbit coupling makes to the gap is from HSE06 made self-consistent with it.", "Coordinates of k are in the reciprocal axes of the conventional cell."], "values": {"band_gap_eV": 2.06, "gap_type": "indirect", "valence_top_at": "near k = (0, 0.21, 0)", "conduction_bottom_at": "Γ", "least_direct_gap_eV": 2.18, "least_direct_gap_at": "Γ", "band_gap_with_spin_orbit_eV": 2.02, "least_direct_gap_with_spin_orbit_eV": 2.13}, "structure": {"cell": {"a": 5.779, "b": 3.716, "c": 10.72}, "sites": [["Sb", "4c", 0.148, 0.25, 0.132], ["S", "4c", 0.2527, 0.25, 0.4627], ["F", "4c", 0.008, 0.25, 0.7752]], "relaxed_in": "r²SCAN+rVV10", "starting_structure": "a calculated one from the Open Quantum Materials Database"}, "ground_state": {"method": "r²SCAN+rVV10", "program": "dft", "energy_above_hull_meV_per_atom": 78, "band_gap_eV": 1.6, "band_gap_with_spin_orbit_eV": 1.54, "magnetic_order": "none"}, "run_times": {"this_property": ["HSE06 single point with band energies, 2 runs (12 atoms, bands at 1 k-point): 8 s (30 k-points) and 14 s (48 k-points) on 16 vCPUs (AMD EPYC).", "HSE06+SOC single point with band energies (12 atoms, 30 k-points, bands at 1 k-point): 65 s on 16 vCPUs (AMD EPYC).", "Together these used 23 vCPU-minutes."]}}